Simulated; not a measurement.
{"formula": "AgIO3", "space_group": "Pbca", "property": "the gap in a hybrid whose exact exchange follows the crystal's screening at every distance", "method": {"name": "a range-separated dielectric-dependent hybrid, starting from the crystal as relaxed in r²SCAN+rVV10", "program": "dft", "run_in": "DD-RSH-CAM with spin–orbit coupling", "in_general": "DD-RSH-CAM (Chen et al., 2018, Phys. Rev. Materials 2, 073803) has full exact exchange at short range, and at long range a share 1/ε∞, by r²SCAN. Elements beyond Ni bring spin–orbit coupling, except beside some lanthanides. Zero-point motion is omitted. On 37 semiconductors without O or Cu, at measured cells, its mean error was 0.16 eV, and plain HSE06's 0.22. Many oxides' gaps are 0.5 to 1 eV too wide. The DFT code gives the permittivity, the screening and the levels. Our own scripts fit the range, and find the band edges, taking levels between the k-mesh's points from a like hybrid of shorter range."}, "structure": {"cell": {"a": 5.367, "b": 7.411, "c": 15.127}, "sites": [["Ag", "8c", 0.2399, 0.1543, 0.2109], ["I", "8c", 0.2243, 0.5969, 0.9189], ["O", "8c", 0.0133, 0.7099, 0.4137], ["O", "8c", 0.0164, 0.5778, 0.0878], ["O", "8c", 0.1719, 0.0968, 0.8037]], "relaxed_in": "r²SCAN+rVV10", "starting_structure": "a calculated one from the Materials Project"}, "values": {"band_gap_by_DD-RSH-CAM_in_eV": 5.06, "excess_of_the_least_direct_gap_over_the_band_gap_by_DD-RSH-CAM_in_eV": 0.11, "electronic_permittivity_by_r²SCAN": 4.53, "inverse_range_of_the_screening_in_Å⁻¹": 1.35}, "notes_on_the_results": {"notes": ["The DFT code calculated the crystal as relaxed in r²SCAN+rVV10, with no atom moved, and made its orbitals self-consistent in the dielectric-dependent hybrid DD-RSH-CAM. Here its share of exact exchange falls from 100% at short range to 22.1% at long range, and the rest is PBE's. The share is half way down when two electrons are 0.35 Å apart.", "The share at long range is the inverse of the electronic permittivity, which by perturbation theory in r²SCAN is 4.53, the mean of the principal values 4.16, 4.49 and 4.93.", "The inverse range, μ = 1.35 Å⁻¹, is fitted to the screening, as calculated at 1372 wavevectors in the random-phase approximation on r²SCAN's bands.", "Band gap in DD-RSH-CAM, with spin–orbit coupling: 5.06 eV, indirect, from a point near k = (0, 0.29, 0) to Γ. At their nearest, the two edges' k-points lie 0.25 Å⁻¹ apart. The least direct gap is 5.18 eV, at a point near k = (0, 0.27, 0). Without the coupling the band gap is 5.11 eV. The change that the coupling makes was found on a coarser k-mesh. Here k is in the reciprocal axes of the conventional cell."]}, "run_times": {"this_calculation": ["r²SCAN DFPT permittivity and Born charges with their ground state (40 atoms, 24 k-points, further k-points of its own for the field's response): 97 s on 16 vCPUs (Intel Xeon).", "RPA@r²SCAN dielectric matrix at one q-point with its ground state (40 atoms, 2 k-points, 2,510 empty bands, 100 eV screening cutoff): 4.4 min on 16 vCPUs (Intel Xeon).", "DD-RSH-CAM single point (40 atoms, 18 k-points): 6.1 min on 32 vCPUs (AMD EPYC).", "DD-RSH-CAM single point (40 atoms, 8 k-points): 4.6 min on 16 vCPUs (Intel Xeon).", "DD-RSH-CAM's screened stand-in single point with band energies (40 atoms, 18 k-points, bands at 7 k-points): 15 min on 32 vCPUs (Intel Xeon).", "DD-RSH-CAM's screened stand-in single point with band energies (40 atoms, 8 k-points, bands at 5 k-points): 6.0 min on 16 vCPUs (AMD EPYC).", "r²SCAN+SOC single point with band energies (40 atoms, 12 k-points, with a search for the band edges over many further k-points): 76 s on 16 vCPUs (Intel Xeon).", "DD-RSH-CAM+SOC single point (40 atoms, 8 k-points): 24 min on 32 vCPUs (AMD EPYC).", "DD-RSH-CAM's screened stand-in+SOC single point with band energies (40 atoms, 8 k-points, bands at 2 k-points): 44 min on 32 vCPUs (Intel Xeon).", "Together these used 52 vCPU-hours."]}}